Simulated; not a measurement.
{"material": "YCoSi2", "structure_type": "space group Cmcm", "space_group": "Cmcm (63)", "method": "Plane-wave PAW DFT, on a perfect, fully ordered crystal. r²SCAN, PBEsol and RPBE each relaxed it at 0 K within its space group, and searched its primitive cell for a lower electronic or magnetic state. Each keeps its own lattice. The main method is r²SCAN, whose lattice and moments any further method takes, with no such search. Spin–orbit coupling is left out unless it's named. The linearised Boltzmann equation was solved with harmonic phonons and their couplings from density-functional perturbation theory. It leaves out thermal expansion, anharmonicity, defects, and scattering by other electrons or by spins. A mean resistivity is that of the mean conductivity. A mean free path is the Fermi surface's ρλ over the resistivity, unless it's weighted by the current.", "lab_check": "This method missed its lab check. At room temperature the main method differed from the measured phonon-limited resistivities of 10 compounds by a factor of 1.6 on average (7 too low). Studies of one compound can differ by 70%. It differed from 16 less certain values, most of which include defects' resistance, by a factor of 1.9 on average (15 too low).", "conventional_cell_by_method": {"r²SCAN": {"a_A": 4.0245, "b_A": 16.1672, "c_A": 3.9589}, "PBEsol": {"a_A": 3.9841, "b_A": 16.0713, "c_A": 3.9466}, "RPBE": {"a_A": 4.0646, "b_A": 16.3521, "c_A": 4.007}}, "primitive_cell_in_r²SCAN": {"vectors_A": [[2.0122, -8.0836, 0.0], [2.0122, 8.0836, 0.0], [0.0, 0.0, 3.9589]], "fractional_sites": [["Y", 0.8918, 0.1082, 0.25], ["Y", 0.1082, 0.8918, 0.75], ["Co", 0.6796, 0.3204, 0.25], ["Co", 0.3204, 0.6796, 0.75], ["Si", 0.5432, 0.4568, 0.25], ["Si", 0.4568, 0.5432, 0.75], ["Si", 0.2499, 0.7501, 0.25], ["Si", 0.7501, 0.2499, 0.75]]}, "by_method": {"r²SCAN": {"resistivity_uohm_cm": {"295 K": {"along a": 20.5, "along b": 72.1, "along c": 15.5, "mean": 23.6}, "373 K": {"along a": 26.8, "along b": 94.1, "along c": 20.4, "mean": 30.9}, "673 K": {"along a": 50.7, "along b": 178.0, "along c": 39.1, "mean": 58.9}}, "at_295_K": {"mean_free_path_nm": {"along a": 5.47, "along b": 4.55, "along c": 5.56}, "current_weighted_mean_free_path_nm": {"along a": 6.1, "along b": 4.68, "along c": 6.0}}, "on_the_0_K_Fermi_surface": {"electron_phonon_coupling": 0.473, "transport_coupling": {"along a": 0.481, "along b": 0.524, "along c": 0.478}, "log_mean_phonon_meV": 19.2, "squared_plasma_energy_eV2": {"along a": 25.2, "along b": 7.98, "along c": 33.3}}}, "PBEsol": {"resistivity_uohm_cm": {"295 K": {"along a": 20.4, "along b": 70.1, "along c": 15.3, "mean": 23.3}, "373 K": {"along a": 26.5, "along b": 91.4, "along c": 20.0, "mean": 30.4}, "673 K": {"along a": 50.0, "along b": 172.0, "along c": 38.4, "mean": 57.9}}, "at_295_K": {"mean_free_path_nm": {"along a": 5.39, "along b": 4.45, "along c": 5.49}, "current_weighted_mean_free_path_nm": {"along a": 5.97, "along b": 4.68, "along c": 5.98}}, "on_the_0_K_Fermi_surface": {"electron_phonon_coupling": 0.466, "transport_coupling": {"along a": 0.461, "along b": 0.506, "along c": 0.463}, "log_mean_phonon_meV": 19.3, "squared_plasma_energy_eV2": {"along a": 24.3, "along b": 7.85, "along c": 32.4}}}, "RPBE": {"resistivity_uohm_cm": {"295 K": {"along a": 22.6, "along b": 77.4, "along c": 17.0, "mean": 25.9}, "373 K": {"along a": 29.4, "along b": 100.0, "along c": 22.2, "mean": 33.7}, "673 K": {"along a": 55.2, "along b": 188.0, "along c": 42.4, "mean": 63.8}}, "at_295_K": {"mean_free_path_nm": {"along a": 5.03, "along b": 4.13, "along c": 5.07}, "current_weighted_mean_free_path_nm": {"along a": 5.59, "along b": 4.34, "along c": 5.51}}, "on_the_0_K_Fermi_surface": {"electron_phonon_coupling": 0.487, "transport_coupling": {"along a": 0.478, "along b": 0.528, "along c": 0.486}, "log_mean_phonon_meV": 18.3, "squared_plasma_energy_eV2": {"along a": 22.7, "along b": 7.46, "along c": 30.8}}}, "r²SCAN with spin–orbit coupling": {"resistivity_uohm_cm": {"295 K": {"along a": 20.8, "along b": 73.7, "along c": 15.8, "mean": 24.0}, "373 K": {"along a": 27.2, "along b": 96.3, "along c": 20.7, "mean": 31.4}, "673 K": {"along a": 51.5, "along b": 182.0, "along c": 39.9, "mean": 60.0}}, "at_295_K": {"mean_free_path_nm": {"along a": 5.4, "along b": 4.51, "along c": 5.52}, "current_weighted_mean_free_path_nm": {"along a": 6.02, "along b": 4.64, "along c": 5.96}}, "on_the_0_K_Fermi_surface": {"electron_phonon_coupling": 0.474, "transport_coupling": {"along a": 0.482, "along b": 0.525, "along c": 0.48}, "log_mean_phonon_meV": 19.2, "squared_plasma_energy_eV2": {"along a": 24.9, "along b": 7.82, "along c": 32.8}}}}, "mean_resistivity_at_295_K": {"range_across_methods_as_percent_of_their_mean": 11.0, "over_copper's_in_the_same_functional": {"r²SCAN": 14.2, "PBEsol": 14.4, "RPBE": 13.9, "r²SCAN with spin–orbit coupling": 14.5}}, "convergence_in_r²SCAN_at_295_K": {"meshes": {"electrons": [16, 16, 16], "phonons": [4, 4, 4], "scattering": [16, 16, 16]}, "compared_with": "only a scattering mesh of half the divisions", "largest_change_of_the_resistivity_along_an_axis_percent": 0.3}, "run_times": ["r²SCAN relaxation of the crystal, with a search for lower electronic states, in the DFT code (8 atoms): 385 s on 32 vCPUs (Intel Xeon).", "PBEsol relaxation of the crystal, with a search for lower electronic states, in the DFT code (8 atoms): 289 s on 32 vCPUs (AMD EPYC).", "RPBE relaxation of the crystal, with a search for lower electronic states, in the DFT code (8 atoms): 99 s on 32 vCPUs (AMD EPYC).", "r²SCAN phonons and phonon-limited resistivity, in the DFT code (8 atoms): 5,105 s on 32 vCPUs (Intel Xeon).", "PBEsol phonons and phonon-limited resistivity, in the DFT code, 2 runs (8 atoms): 149 to 159 s each on one H100.", "RPBE phonons and phonon-limited resistivity, in the DFT code, 2 runs (8 atoms): 3,133 to 3,477 s each on 32 vCPUs (AMD EPYC 9755, Intel Xeon).", "phonons and phonon-limited resistivity in the DFT code, with no result as it passed its time limit, 2 runs: 43,204 s each on 32 vCPUs (Intel Xeon).", "r²SCAN with spin–orbit coupling phonons and phonon-limited resistivity, in the DFT code, 2 runs (8 atoms): 2,260 to 2,288 s each on one H100.", "r²SCAN phonons and phonon-limited resistivity, in the DFT code (8 atoms): 359 s on one H100."]}